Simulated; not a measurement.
{"formula": "AcGaNpO6", "space_group": "P312", "property": "relaxed structure and formation energy", "method": {"name": "r²SCAN+U (U = 1 eV on Np)", "program": "dft", "known_error": "On 18 oxides and halides of Np and Pu in our tests, each left out of the fit of its elements' energies, it missed measured formation enthalpies by 0.04 eV per atom on average, but, partly against estimated enthalpies, it put some halides 0.05 to 0.27 too low."}, "notes": ["A learned potential took the relaxation's first steps, and DFT finished it. No distortion of lower symmetry was looked for, except any that an order of spins or orbitals brings, so the crystal may be unstable against one.", "The values with spin–orbit coupling rest on a further run, with no atom moved and the spins started along c. All the others leave it out.", "The hull is built from a list of measured and predicted phases of these elements, in the same method. Most of those were relaxed by a learned potential and then loosely by DFT, which in a few left the potential's cell as it was.", "The energies of the metals with a U, and of O₂, F₂ and Cl₂, each have a shift that is fitted to measured formation enthalpies.", "Our list of phases has no other structure of this formula, so none was compared.", "The moments on neptunium are the spins alone, without the orbital moment, which opposes the spin and is usually as large or larger. The real moments on neptunium, and their order, may be quite different, or they may vanish.", "Actinium and neptunium have no stable isotopes, so this crystal is radioactive.", "The formation energy isn't corrected for spin–orbit coupling.", "In our tests on NpO₂ and PuO₂, the gap in r²SCAN+U was 0.9 to 1.4 eV too narrow (against the measured gaps in McCleskey et al., J. Appl. Phys. 113, 013515, 2013).", "With spin–orbit coupling a gap in r²SCAN+U is usually too narrow, so it needn't be nearer the real one than the gap without.", "r²SCAN+U can choose the wrong magnetic order, or give one to a crystal that really has none."], "caution": "Some of these results are doubtful; see the notes after them.", "values": {"formation_energy_eV_per_atom": -2.964, "energy_above_hull_meV_per_atom": 24, "band_gap_eV": 2.53, "gap_is_direct": false, "least_direct_gap_eV": 2.6, "density_g_per_cm3": 7.76, "volume_Å3_per_atom": 14.97, "magnetic_order": "ferromagnetic", "kind_of_order_is_decided_in_this_method": false, "net_moment_μB_per_formula_unit": 1.0, "band_gap_with_spin_orbit_eV": 2.35, "dimensions_of_bonding": 3, "is_polar": false, "nearest_neighbours_Å": {"Ga–O": 2.01, "Np–O": 2.07, "Ac–O": 2.53}, "neighbours": {"Ga": "6 O at 2.01 Å [GaO₆ octahedron, angles 83 to 95°]", "Ac": "6 O at 2.53 Å [AcO₆ octahedron, angles 84 to 97°]", "Np": "6 O at 2.07 Å [NpO₆ octahedron, angles 80 to 95°]", "O": "1 Ga at 2.01 Å, 1 Np at 2.07 Å and 1 Ac at 2.53 Å"}, "shortest_distances_of_other_pairs_Å": {"Ga–Np": 3.08}, "lowest_mixture_of_other_formulas": [{"formula": "AcNpO4", "space_group": "C2/c", "share_of_atoms": 0.667, "formation_energy_eV_per_atom": -3.576, "structure_is_from": "our own calculations"}, {"formula": "Ga2O3", "space_group": "C2/m", "share_of_atoms": 0.278, "formation_energy_eV_per_atom": -2.176, "structure_is_from": "the Materials Project"}, {"formula": "O2", "share_of_atoms": 0.056}], "energy_above_that_mixture_meV_per_atom": 24}, "structure": {"cell": {"a": 5.334, "c": 5.468}, "sites": [["Ga", "1a", 0, 0, 0], ["Ac", "1d", "1/3", "2/3", 0.5], ["Np", "1e", "2/3", "1/3", 0], ["O", "6l", 0.3242, 0.0299, 0.2069]], "relaxed_in": "r²SCAN+U (U = 1 eV on Np)", "before_relaxation": {"source": "a calculated one from the Alexandria database", "space_group": "P312", "cell": {"a": 5.379, "c": 5.487}, "sites": [["Ga", "1a", 0, 0, 0], ["Ac", "1d", "1/3", "2/3", 0.5], ["Np", "1e", "2/3", "1/3", 0], ["O", "6l", 0.3267, 0.0295, 0.2084]]}}, "notes_on_the_results": {"notes": ["Another state ties with parallel spins, which are shown by convention.", "The lowest orders that were compared lie within 1 meV per magnetic atom of each other, so in this method the crystal would order only below about 10 K, if at all, unless other pairs of spins couple more strongly.", "Through its 6 O, Ga shares edges with 3 Np, and corners with 6 Ac. Through its 6 O, Ac shares corners with 6 Ga and 6 Np. Through its 6 O, Np shares edges with 3 Ga, and corners with 6 Ac.", "The formation energy is relative to α-Ga, fcc Ac, Np's fitted energy and O₂'s fitted energy.", "The magnetic order is undecided, since the lowest states are too close to rank with confidence.", "The gap depends on the order: in r²SCAN+U and on the same k-points, another state, with opposed spins and no net moment, has a gap that is 0.07 eV wider.", "Occupations of the f shells' natural orbitals, out of 1 for each spin, with U = 1 eV on Np: Np, majority 1.00, 0.39, 0.37 × 2, 0.13 × 2, 0.12 and minority 0.28, 0.25 × 2, 0.12 × 2, 0.11, 0.01. These 5f orbitals are found without spin–orbit coupling, which would mix them, so the real states are combinations of them.", "The electrons with a U may settle in several states, and this is the lowest that a search found in this cell.", "The band gap is indirect, from Γ to a point near k = (0.14, 0.14, 0). Both edges of the gap belong to the majority spin. The least direct gap within one spin lies at a point near k = (0.14, 0, 0). Here k is in the reciprocal axes of the conventional cell."]}, "run_times": {"relaxation_and_ground_state": ["The learned potential PET-OMat, first guess at the structure, which DFT may not use (9 atoms): 8 s on 4 vCPUs (AMD EPYC).", "r²SCAN+U single point, 12 runs: from 17 s (9 atoms, 4×4×4 k-mesh, spin-polarised, light settings) to 72 s (9 atoms, 392 k-points, spin-polarised) on 4 vCPUs (Intel Xeon), summing to 7.1 min.", "r²SCAN+U single point, 2 runs (spin-polarised): 18 s (9 atoms, 81 k-points) and 31 s (18 atoms, 196 k-points) on 16 vCPUs (Intel Xeon).", "r²SCAN+U search for the lowest filling of the orbitals, 2 runs (9 atoms, 3×3×3 k-mesh, spin-polarised, light settings): 13 to 88 s each on 4 vCPUs (Intel Xeon).", "r²SCAN+U relaxation (9 atoms, 81 k-points, spin-polarised, 6 steps): 2.0 min on 4 vCPUs (Intel Xeon).", "r²SCAN+U single point with band energies (9 atoms, 392 k-points, bands at 67 k-points, spin-polarised): 31 s on 16 vCPUs (Intel Xeon).", "r²SCAN+U single point with band energies, 2 runs (9 atoms, spin-polarised): 33 s (4×4×4 k-mesh, bands at 14 k-points) and 76 s (392 k-points, bands at 27 k-points) on 4 vCPUs (Intel Xeon).", "r²SCAN+U+SOC single point with band energies (9 atoms, 4×4×4 k-mesh, bands at 14 k-points): 98 s on 4 vCPUs (Intel Xeon).", "r²SCAN+U+SOC single point with band energies (9 atoms, 4×4×4 k-mesh, with a search for the band edges over many further k-points): 2.8 min on 16 vCPUs (Intel Xeon).", "Together these used 2.1 vCPU-hours."]}}